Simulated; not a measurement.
{"formula": "La6Co2Sn", "space_group": "C2/m", "property": "relaxed structure and formation energy", "method": {"name": "r²SCAN", "program": "dft", "known_error": "On alloys and other crystals with few anions or none in our tests, it missed measured formation enthalpies by 0.05 eV per atom and volumes by 1.5% on average. Its competing phases and elements may have used any of our builds. Put on one zero, their energies agreed within 0.13 meV per atom in nine of ten, but about one magnetic run in fifty ended in another state."}, "notes": ["DFT took every step of the relaxation. No distortion of lower symmetry was looked for, except any that an order of spins or orbitals brings, so the crystal may be unstable against one.", "The values with spin–orbit coupling rest on a further run, with no atom moved. All the others leave it out.", "The hull is built from a list of measured and predicted phases of these elements, in the same method. Most of those were relaxed by a learned potential and then loosely by DFT, which in a few left the potential's cell as it was.", "In our tests the cohesive energies of 22 transition metals missed by 0.4 eV per atom on average, and a compound carries its elements' errors in proportion.", "The states at the Fermi level are averaged over about 0.1 eV.", "A label such as La1 counts that element's sites, in the structure's order.", "The formation energy is relative to double hcp La, ferromagnetic fcc Co (lower in r²SCAN than its usual form) and grey Sn.", "r²SCAN puts the magnetic metals Cr, Fe and Co too low in energy beside many of their compounds, so one that has been made can seem unstable, most of all where that element is among its competing phases. In our tests, the formation energies of CoSb, Co₂P, Zr₂Co, HfCo₂, FeGe, FeSi and Cr₃Si lay about 0.1 to 0.2 eV per atom above measured ones, but those of Pt's alloys with Cr or Fe (CrPt₃, FePt, FePt₃ and Fe₃Pt) lay about as far below. r²SCAN puts grey tin, the reference for Sn, about 0.1 eV per atom too far below white tin, the metal (against the real difference in Mehl et al., arXiv:2010.07168). So a metal's formation energy can be about 0.1 eV too high for each Sn atom, as our fit to measured intermetallics also finds, with a wide scatter. That changes its energy above the hull only where elemental Sn is a competing phase."], "caution": "Some of these results are doubtful; see the notes after them.", "values": {"formation_energy_eV_per_atom": -0.216, "energy_above_hull_meV_per_atom": 79, "cohesive_energy_eV_per_atom": 4.25, "band_gap_eV": 0.0, "states_at_fermi_level_per_eV_per_atom": 0.73, "unenhanced_sommerfeld_coefficient_mJ_per_K2_per_mol_of_atoms": 1.73, "density_g_per_cm3": 6.81, "volume_Å3_per_atom": 28.99, "magnetic_order": "none", "formation_energy_with_spin_orbit_eV_per_atom": -0.216, "band_gap_with_spin_orbit_eV": 0.0, "states_at_fermi_level_with_spin_orbit_per_eV_per_atom": 0.74, "dimensions_of_bonding": 3, "is_polar": false, "nearest_neighbours_Å": {"La–Co": 2.24, "La–La": 2.98, "La–Sn": 3.3}, "neighbours": {"La1": "9 La (4 at 2.98 to 3.33 and 5 at 3.88 to 3.91 Å), 4 Co (2 at 3.28, 1 at 3.29 and 1 at 3.36 Å) and 1 Sn at 3.30 Å", "La2": "1 Co at 2.24 Å, 3 Sn (2 at 3.48 and 1 at 3.52 Å) and 5 La (2 at 3.88, 2 at 3.89 and 1 at 3.91 Å)", "La3": "4 Co (1 at 2.68, 2 at 3.18 and 1 at 3.48 Å) and 8 La (4 at 3.20 to 3.46 and 4 at 3.88 to 3.89 Å)", "Co": "9 La (1 at 2.24, 1 at 2.68 and 7 at 3.18 to 3.48 Å, the nearest two 156° apart)", "Sn": "8 La (2 at 3.30, 4 at 3.48 and 2 at 3.52 Å) [cube]"}, "shortest_distances_of_other_pairs_Å": {"Co–Co": 3.75}, "lowest_mixture_of_other_formulas": [{"formula": "La5CoSn2", "space_group": "Pbam", "share_of_atoms": 0.444, "formation_energy_eV_per_atom": -0.593, "structure_is_by_analogy": true}, {"formula": "La4Co", "space_group": "I4_1/amd", "share_of_atoms": 0.37, "formation_energy_eV_per_atom": -0.05, "structure_is_from": "Alexandria"}, {"formula": "LaCo", "space_group": "P6_3/mmc", "share_of_atoms": 0.185, "formation_energy_eV_per_atom": -0.07, "structure_is_from": "our own calculations"}], "energy_above_that_mixture_meV_per_atom": 79}, "structure": {"cell": {"a": 9.958, "b": 5.604, "c": 9.419, "beta": 96.95}, "sites": [["La", "4i", 0.0411, 0, 0.3533], ["La", "4i", 0.3166, 0, 0.8703], ["La", "4i", 0.3634, 0, 0.3674], ["Co", "4i", 0.2872, 0, 0.6311], ["Sn", "2a", 0, 0, 0]], "relaxed_in": "r²SCAN", "before_relaxation": {"source": "a calculated one from the Alexandria database", "space_group": "C2/m", "cell": {"a": 10.276, "b": 5.42, "c": 9.314, "beta": 97.05}, "sites": [["La", "4i", 0.0563, 0, 0.3567], ["La", "4i", 0.3089, 0, 0.8741], ["La", "4i", 0.3742, 0, 0.3547], ["Co", "4i", 0.2769, 0, 0.6186], ["Sn", "2a", 0, 0, 0]]}}, "notes_on_the_results": {"notes": ["Started from a learned potential's guess instead, DFT relaxes the crystal into another form, which isn't clearly lower.", "Another structure of this formula, one built by analogy with a form of Tb₆Co₂Sn, in space group Immm, lies 25 meV per atom below the crystal. That structure has a formation energy of −0.241 eV per atom and 29.3 Å³ per atom, and is listed with 18 atoms in its primitive cell. On its own mesh of k-points, that structure's gap is zero in r²SCAN.", "No lower state came from starting with parallel or opposed spins."]}, "run_times": {"relaxation_and_ground_state": ["The learned potential PET-OMat, first guess at the structure, which DFT may not use (9 atoms): 7 s on 4 vCPUs (AMD EPYC).", "r²SCAN single point, 10 runs (9 atoms): from 15 s (180 k-points, light settings) to 61 s (50 k-points, spin-polarised) on 4 vCPUs (Intel Xeon), summing to 6.0 min.", "r²SCAN single point, 22 runs: from 10 s (9 atoms, 450 k-points) to 1.9 min (18 atoms, 120 k-points, spin-polarised, light settings) on 16 vCPUs, summing to 14 min.", "r²SCAN relaxation, 5 runs: from 18 s (9 atoms, 160 k-points, 9 steps) to 86 s (18 atoms, 80 k-points, spin-polarised, 7 steps) on 16 vCPUs, summing to 3.5 min.", "r²SCAN single point with band energies (9 atoms, 180 k-points, bands at 234 k-points): 9 s on 16 vCPUs (AMD EPYC).", "r²SCAN single point with density of states (9 atoms, 75 k-points, 600-point k-mesh for the density of states): 15 s on 16 vCPUs (Intel Xeon).", "r²SCAN+SOC single point with density of states (9 atoms, 75 k-points, 600-point k-mesh for the density of states): 71 s on 16 vCPUs (Intel Xeon).", "Together these used 5.4 vCPU-hours."]}}